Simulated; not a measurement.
{"formula": "Bi2O3", "space_group": "Pbcn", "property": "band gap", "method": {"name": "HSE06, without phonons or spin–orbit coupling, but for the values that name the coupling", "program": "dft", "known_error": "In our tests on 150 semiconductors to which it gave 1 to 4 eV, HSE06 missed the measured gap by 0.3 eV on average, and was up to about 1 eV too narrow in ionic ones."}, "notes": ["HSE06's band edges were sought on its k-mesh, at points where the ground state's bands lie at or near their edges, and where its own levels pointed to a narrower gap. So a place that symmetry doesn't fix is usually taken from those bands, and is only rough.", "The change that spin–orbit coupling makes to the gap is from HSE06 made self-consistent with it.", "In our tests on 16 gaps under 4 eV, HSE06 with the coupling was 0.2 eV narrower than measured on average, and it can be 1 eV narrower in an ionic crystal.", "Coordinates of k are in the reciprocal axes of the conventional cell."], "structure": {"cell": {"a": 12.097, "b": 5.287, "c": 5.511}, "sites": [["Bi", "8d", 0.1248, 0.2052, 0.0533], ["O", "4c", 0, 0.9538, 0.25], ["O", "8d", 0.2006, 0.1166, 0.4098]], "relaxed_in": "r²SCAN", "starting_structure": "a calculated one from the Alexandria database"}, "values": {"band_gap_eV": 2.97, "gap_type": "indirect", "valence_top_at": "near k = (0.33, 0, 0)", "conduction_bottom_at": "Γ", "least_direct_gap_eV": 3.1, "least_direct_gap_at": "Γ", "band_gap_with_spin_orbit_eV": 2.87, "least_direct_gap_with_spin_orbit_eV": 3.01}, "measured": ["Measured on Bi2O3 (P21/c): band gap 2.9 eV.", "Measured on Bi2O3 (β, tetragonal, P-421c): band gap 2.58 eV.", "Measured on Bi2O3 (phase not stated): band gap 2.8 eV (n-type).", "Measured on Bi2O3 (α): band gap 2.85 eV (indirect)."], "ground_state": {"method": "r²SCAN", "program": "dft", "energy_above_hull_meV_per_atom": 6, "band_gap_eV": 2.39, "band_gap_with_spin_orbit_eV": 2.29, "magnetic_order": "none"}, "notes_on_the_results": {"notes": ["At their nearest, the two edges' k-points lie 0.17 Å⁻¹ apart.", "The remaining notes are on the crystal's structure and ground state.", "The crystal lies 6 meV per atom above another structure of this formula, a measured one (COD 1526458) in space group P2_1/c."]}, "run_times": {"this_property": ["HSE06 single point with band energies, 2 runs (20 atoms): 19 s (12 k-points, bands at 2 k-points) and 27 s (24 k-points, bands at 3 k-points) on 16 vCPUs (AMD EPYC).", "HSE06+SOC single point with band energies (20 atoms, 12 k-points, bands at 2 k-points): 73 s on 32 vCPUs (AMD EPYC).", "Together these used 51 vCPU-minutes."]}}